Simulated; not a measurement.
{"formula": "MgPd2Sb", "space_group": "P4/mmm", "property": "plasma frequency and Fermi velocity", "method": {"name": "r²SCAN", "program": "The DFT code and BoltzTraP2 26.3.1", "known_error": "In our tests on 28 metals, its plasma frequencies missed the measured ones by 13% in the median and were mostly too high, most of all in the magnets Fe and FeSn, at 1.7 and 2.6 times the measured."}, "notes": ["BoltzTraP2 interpolated the bands from 684 irreducible k-points. The sums over the Fermi surface are at 300 K, without spin–orbit coupling. The plasma frequency is Drude's, unscreened. All electrons are taken to have one mean free path λ, which isn't calculated. Correlations that make electrons heavier are left out."], "caution": "The crystal's structure or ground state is in some doubt; see the notes after the results.", "structure": {"cell": {"a": 4.364, "c": 3.606}, "sites": [["Mg", "1a", 0, 0, 0], ["Pd", "2e", 0, 0.5, 0.5], ["Sb", "1c", 0.5, 0.5, 0]], "relaxed_in": "r²SCAN", "starting_structure": "a calculated one from the Open Quantum Materials Database"}, "values": {"plasma_frequency_eV": 6.98, "rms_fermi_velocity_1e5_m_per_s": 9.82, "resistivity_times_mean_free_path_1e-16_ohm_m2": 10.3, "lowest_plasma_frequency_eV": 6.28, "highest_plasma_frequency_eV": 8.19, "resistivity_times_mean_free_path_along_best_axis_1e-16_ohm_m2": 7.92, "resistivity_times_mean_free_path_along_worst_axis_1e-16_ohm_m2": 12.1}, "ground_state": {"method": "r²SCAN", "program": "dft", "energy_above_hull_meV_per_atom": 59, "magnetic_order": "none"}, "notes_on_the_results": {"notes": ["The plasma frequency is 6.28 eV in the ab plane and 8.19 along c, with a root mean square of 6.98. On their own k-mesh, these sums have 0.33 states per eV and atom at the Fermi level.", "The resistivity times λ is 12.1 × 10⁻¹⁶ Ω m² in the ab plane and 7.92 along c, with a harmonic mean of 10.3.", "The remaining notes are on the crystal's structure and ground state.", "Another structure of this formula, one from the Materials Project in space group Fm-3m, lies 28 meV per atom below the crystal."]}, "run_times": {"this_property": ["r²SCAN single point with band energies, 5 runs (4 atoms, 686 k-points): from 13 s (bands at 115 k-points) to 29 s (bands at 320 k-points) on 4 vCPUs (Intel Xeon), summing to 1.8 min.", "BoltzTraP2, band interpolation and Boltzmann transport, 3 runs (4 atoms, 3 bands): from 8 s (273 irreducible k-points) to 12 s (684 irreducible k-points) on 4 vCPUs (AMD EPYC), summing to 31 s.", "Together these used 9.3 vCPU-minutes."]}}